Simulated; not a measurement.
{"formula": "Ba2Rh2Zn3", "space_group": "C2/m", "property": "orbital make-up of the electronic states", "method": {"name": "r²SCAN, with Löwdin's projections of the states", "program": "our DFT code", "known_error": "In our tests on 61 crystals, our DFT code and VASP agreed within 0.05 eV on a centre and 1 point on a share nine times in ten, but another choice of orbitals often changes a share by 10 to 60% of itself, and typically moves a centre by 0.1 eV, or by 0.3 for an early metal's d and 0.7 for a metal's p."}, "notes": ["Our DFT code projects the states on free atoms' orbitals, made orthogonal by Löwdin's method, and our own script averages over energy, so counts and shares are approximate.", "A shell's centre is the mean energy of the middle 80% of its filled states, over all its element's atoms, and its marks are the means around their 10% and 90% points. Its count includes its share of the bonds, so a formally empty shell has one too.", "In our tests against measurement (in arXiv:1505.05245 and arXiv:2007.11150), r²SCAN put the d states of Zn and Cd 1.6 to 3.2 eV too high.", "Energies are from the Fermi level, and states are counted down to −12 eV, or −17 for Ba 5p and Zn 3d. A shell may have gaps between its marks, so its centre is a mean and needn't be a level. Weight in a distant band can pull a mark far out, and the centre too.", "Densities of states are of both spins, and are converged to about 5%, except beside narrow peaks and in dips. Those at the Fermi level are averaged over about 0.1 eV, so beside a steep edge they take in its tail.", "The rest of the states lies in shells that aren't named, such as most elements' outer s, or in no orbital, as between the atoms. Most metals' empty p shells aren't projected on, so their neighbours' counts and shares take in part of that weight.", "The empty d shell of Ba is projected on for the shares, and not for the counts.", "The d shell of Ba is wide enough to take in part of the neighbours' states, so its weight at the Fermi level can be too high.", "These states are calculated without spin–orbit coupling, which would split Ba 5p."], "structure": {"cell": {"a": 11.413, "b": 4.223, "c": 7.64, "beta": 120.43}, "sites": [["Ba", "4i", 0.3721, 0, 0.2361], ["Rh", "4i", 0.3721, 0, 0.8021], ["Zn", "2a", 0, 0, 0], ["Zn", "4i", 0.1716, 0, 0.4236]], "relaxed_in": "r²SCAN", "starting_structure": "a calculated one from the Alexandria database"}, "values": {"filled_shells": {"Ba 5p": {"electrons_per_atom": 6.0, "centre_eV": -13.85, "lower_mark_eV": -14.4, "upper_mark_eV": -13.5}, "Rh 4d": {"electrons_per_atom": 8.9, "centre_eV": -1.93, "lower_mark_eV": -3.4, "upper_mark_eV": -1.0}, "Zn 3d": {"electrons_per_atom": 10.0, "centre_eV": -7.21, "lower_mark_eV": -7.6, "upper_mark_eV": -6.9}}, "states_at_the_fermi_level_per_eV_per_atom": 0.51, "mean_states_per_eV_per_atom_in_ranges_from_the_fermi_level": {"−1.5 to 0 eV": 0.73, "−0.3 to 0 eV": 0.61, "0 to 0.3 eV": 0.42, "0 to 1.5 eV": 0.59}, "shares_at_the_fermi_level_percent": {"Ba 5d": 36, "Rh 4d": 28, "Zn 3d": 1, "the rest": 36}, "states_at_the_fermi_level_per_eV_per_atom_of_its_element": {"Ba 5d": 0.63, "Rh 4d": 0.49, "Zn 3d": 0.011}}, "ground_state": {"method": "r²SCAN", "program": "our DFT code", "energy_above_hull_meV_per_atom": 30, "magnetic_order": "none"}, "notes_on_the_results": {"notes": ["Within 1.5 eV of the Fermi level the density of states, per eV and atom and averaged over about 0.1 eV, is highest (1.53) at the lower end of that range. Within 1.5 eV of the Fermi level it is lowest (0.39) at −0.85 eV."]}, "run_times": {"this_property": ["Our DFT code, r²SCAN single point with density of states, 2 runs (7 atoms, 10×10×10 k-mesh, 18×18×18 k-mesh for the density of states): 87 to 92 s each on 16 vCPUs (AMD EPYC).", "Of these, the runs added for the analysis of the shells (methods run: r²SCAN) used 25 vCPU-minutes.", "Of these, the runs added for the analysis of the Fermi level (methods run: r²SCAN) used 23 vCPU-minutes.", "A calculation may also rest on runs that weren't added for it."]}}